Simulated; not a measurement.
{"material": "amorphous Zr₀.₉Ta₀.₁O₂.₀₅ on GaN", "family": "amorphous insulators on GaN and silicon carbide", "design": {"channel": "GaN", "host": "Zr", "guest": "Ta", "share": 0.1, "nitrogen": 0}, "what": "one cell of amorphous Zr₀.₉Ta₀.₁O₂.₀₅", "formula": "Ta4Zr31O72", "method": "Quenched from the melt with the learned potential PET-MAD, which also gave the vibrations, and relaxed with its cell in r²SCAN (our DFT code). The gap with vibrations is from one snapshot, so its difference from the gap at rest is noisy. A gap is at Γ. It passes over one filled level for every 20 anions, and up to as many empty ones that are spread over fewer than ten atoms. The optical permittivity is from r²SCAN in VASP.", "check_against_measurements": {"summary": "Barriers for holes were compared with 18 photoemission values from three groups, mostly of simple oxides on GaN. A change of insulator within one group's values was 0.63 eV off, against 1.03 eV for predicting no change, but among the metal oxides alone it was hardly better than predicting no change. Barriers for electrons failed the same check (1.6 eV off, no better than no change), and oxynitrides, the interface's own dipole and the other properties are unchecked.", "properties": {"barrier for holes": {"bar": "missed, with an error in a change of 0.63 eV, where 0.5 was allowed and predicting no change gives 1.03", "least_change_taken_as_resolved": "0.65 eV"}}, "failed": {"barrier for electrons": "an error in a change of 1.63 eV, against a bar of 0.50 and 1.60 for predicting no change"}}, "known_limit": "Against 12 measured cases on GaN and SiC, ten of this method's conduction edges were within about 0.8 eV, as often high as low. MgO's was about 3 eV too low, and that of an oxide of Al and Ti 1.5 eV too high. So a change in the barrier for electrons between insulators was no better than predicting none.", "caveats": ["By our own rule, a cell is partly crystallised if its cations' strongest Bragg peak is over half a perfect crystal's. Glassy ones have 0.15 to 0.4 of it, and some lie between.", "The hybrid's gaps of these glasses can miss those of real films by about 2 eV either way. Silica's is 9.9 eV against a measured 8.9 (Afanas'ev and Stesmans, 2000), and MgO's barriers on GaN are 2.3 eV for holes and 0.1 for electrons, against a measured 1.2 and 2.8 (Supardan and colleagues, 2019)."], "quench_ps": 13.8, "partly_crystallised": false, "density_g_cm3": 5.713, "optical_permittivity_zz": 4.464, "gap_ev": {"r2scan": 4.133, "hse06": 5.194, "dielectric_dependent_pbe0": 5.716, "dielectric_dependent_pbe0_with_vibrations": 5.474}, "cations": {"Ta": {"anions_around": 5.75, "median_bond_angstrom": 1.942}, "Zr": {"anions_around": 6.71, "median_bond_angstrom": 2.147}}, "largest_force_left_ev_angstrom": 0.031, "structure_from_learned_potential": {"lattice_angstrom": [[11.136, 0.0, 0.0], [0.0, 11.136, 0.0], [0.0, 0.0, 11.136]], "sites_fractional": [["O", 0.1141, 0.2694, 0.2177], ["O", 0.9928, 0.9828, 0.1774], ["O", 0.0413, 0.7091, 0.1914], ["O", 0.2925, 0.2391, 0.0687], ["O", 0.7136, 0.96, 0.1475], ["O", 0.7337, 0.8826, 0.6795], ["Zr", 0.1652, 0.548, 0.4957], ["Zr", 0.147, 0.8646, 0.1929], ["Zr", 0.8675, 0.2724, 0.6246], ["Zr", 0.9629, 0.5579, 0.8013], ["Zr", 0.1634, 0.8097, 0.825], ["Zr", 0.2849, 0.0571, 0.9884], ["Zr", 0.7273, 0.7766, 0.0861], ["O", 0.123, 0.5372, 0.6761], ["O", 0.3448, 0.3228, 0.3443], ["O", 0.399, 0.1657, 0.8847], ["Zr", 0.0462, 0.2886, 0.391], ["O", 0.1227, 0.1385, 0.957], ["O", 0.2547, 0.859, 0.3402], ["Zr", 0.1068, 0.3226, 0.0426], ["O", 0.2612, 0.019, 0.1684], ["O", 0.898, 0.6352, 0.4441], ["Zr", 0.4003, 0.3479, 0.9446], ["Ta", 0.8134, 0.2415, 0.9126], ["O", 0.6723, 0.2122, 0.9968], ["O", 0.4711, 0.8552, 0.7343], ["O", 0.8741, 0.9082, 0.4047], ["O", 0.2423, 0.9829, 0.8099], ["O", 0.5384, 0.4547, 0.0249], ["O", 0.1818, 0.3623, 0.5297], ["Zr", 0.7733, 0.5339, 0.5408], ["Zr", 0.2519, 0.8632, 0.5262], ["O", 0.4235, 0.379, 0.5549], ["Zr", 0.6423, 0.5138, 0.1669], ["O", 0.9647, 0.7418, 0.6991], ["O", 0.0741, 0.6672, 0.9113], ["O", 0.5417, 0.6472, 0.8223], ["O", 0.2922, 0.3835, 0.8112], ["Zr", 0.2791, 0.1836, 0.2475], ["O", 0.326, 0.0173, 0.5764], ["O", 0.5336, 0.3711, 0.8159], ["O", 0.7026, 0.2141, 0.5358], ["O", 0.4998, 0.0844, 0.1251], ["Zr", 0.3196, 0.2128, 0.5243], ["O", 0.9768, 0.2263, 0.7746], ["O", 0.6036, 0.9813, 0.524], ["O", 0.8154, 0.4095, 0.895], ["O", 0.6627, 0.8533, 0.9185], ["Ta", 0.5387, 0.0319, 0.2768], ["O", 0.8654, 0.0646, 0.6413], ["O", 0.7201, 0.5976, 0.0235], ["Ta", 0.6976, 0.058, 0.6475], ["O", 0.238, 0.766, 0.6746], ["O", 0.9337, 0.2164, 0.0337], ["Zr", 0.9317, 0.5757, 0.2586], ["O", 0.8149, 0.0488, 0.9123], ["O", 0.1854, 0.1562, 0.4032], ["O", 0.4198, 0.1083, 0.3647], ["O", 0.7993, 0.4361, 0.2378], ["O", 0.8037, 0.6473, 0.82], ["O", 0.5328, 0.7419, 0.0688], ["Zr", 0.6214, 0.0339, 0.9778], ["O", 0.3214, 0.5769, 0.4043], ["O", 0.0058, 0.9405, 0.8182], ["O", 0.5198, 0.5925, 0.2796], ["O", 0.1455, 0.9008, 0.0106], ["O", 0.7322, 0.2259, 0.7486], ["Zr", 0.7319, 0.2974, 0.3514], ["Zr", 0.9823, 0.02, 0.9932], ["Zr", 0.5743, 0.3314, 0.645], ["Zr", 0.4617, 0.4474, 0.3859], ["O", 0.5996, 0.0489, 0.7903], ["O", 0.0587, 0.4178, 0.8828], ["Zr", 0.6526, 0.5141, 0.8714], ["Zr", 0.396, 0.7321, 0.301], ["O", 0.2553, 0.4576, 0.0371], ["Zr", 0.1445, 0.3586, 0.7266], ["O", 0.8652, 0.3717, 0.4599], ["Zr", 0.5684, 0.8126, 0.5869], ["O", 0.0604, 0.4777, 0.3642], ["O", 0.0791, 0.9384, 0.568], ["O", 0.4206, 0.7783, 0.4856], ["Zr", 0.8455, 0.0223, 0.2796], ["O", 0.5193, 0.8665, 0.2842], ["O", 0.0118, 0.1992, 0.5478], ["Zr", 0.9585, 0.7953, 0.5233], ["O", 0.6815, 0.1164, 0.3168], ["O", 0.6723, 0.6791, 0.5412], ["O", 0.8959, 0.1918, 0.319], ["O", 0.0314, 0.487, 0.1171], ["O", 0.3096, 0.7336, 0.9189], ["O", 0.6374, 0.4285, 0.4678], ["O", 0.2121, 0.1877, 0.6785], ["Zr", 0.0624, 0.0745, 0.6877], ["O", 0.7725, 0.6711, 0.2281], ["O", 0.5788, 0.3582, 0.2616], ["O", 0.4448, 0.9507, 0.9422], ["Zr", 0.4124, 0.0365, 0.7444], ["Zr", 0.8364, 0.8286, 0.8215], ["Ta", 0.4749, 0.7742, 0.9123], ["O", 0.2726, 0.7179, 0.1618], ["O", 0.9133, 0.4514, 0.6609], ["O", 0.8806, 0.8334, 0.0017], ["O", 0.6878, 0.4714, 0.6886], ["O", 0.4762, 0.1738, 0.6355], ["O", 0.113, 0.7244, 0.4706], ["Zr", 0.1618, 0.6069, 0.0599]]}, "structure_after_r2scan": {"lattice_angstrom": [[10.793, 0.038, -0.305], [0.038, 11.163, 0.27], [-0.305, 0.27, 11.362]], "sites_fractional": [["O", 0.1098, 0.2722, 0.2057], ["O", 0.9901, 0.984, 0.1735], ["O", 0.0479, 0.6988, 0.1765], ["O", 0.2992, 0.2383, 0.0683], ["O", 0.709, 0.9593, 0.152], ["O", 0.728, 0.892, 0.7054], ["Zr", 0.1222, 0.5517, 0.4786], ["Zr", 0.1455, 0.858, 0.1936], ["Zr", 0.8755, 0.2639, 0.6143], ["Zr", 0.9713, 0.5535, 0.792], ["Zr", 0.1525, 0.8115, 0.8189], ["Zr", 0.2896, 0.0518, 0.9986], ["Zr", 0.7343, 0.7798, 0.0948], ["O", 0.1118, 0.533, 0.6623], ["O", 0.337, 0.317, 0.3473], ["O", 0.413, 0.1572, 0.8961], ["Zr", 0.0411, 0.2851, 0.3797], ["O", 0.1265, 0.1393, 0.956], ["O", 0.2518, 0.857, 0.3485], ["Zr", 0.1139, 0.3243, 0.0293], ["O", 0.254, 0.0185, 0.1737], ["O", 0.9311, 0.6132, 0.4808], ["Zr", 0.4181, 0.342, 0.9506], ["Ta", 0.7892, 0.2472, 0.9173], ["O", 0.6519, 0.2195, 0.0057], ["O", 0.4655, 0.868, 0.742], ["O", 0.8777, 0.9093, 0.4023], ["O", 0.2324, 0.9883, 0.8071], ["O", 0.5442, 0.47, 0.0147], ["O", 0.1602, 0.3646, 0.5194], ["Zr", 0.7724, 0.5372, 0.539], ["Zr", 0.2517, 0.8542, 0.537], ["O", 0.4156, 0.374, 0.5562], ["Zr", 0.6272, 0.5275, 0.166], ["O", 0.975, 0.7464, 0.7141], ["O", 0.0766, 0.6644, 0.9087], ["O", 0.5526, 0.6682, 0.8068], ["O", 0.3103, 0.3804, 0.8142], ["Zr", 0.274, 0.1815, 0.2438], ["O", 0.3201, 0.0161, 0.5743], ["O", 0.5543, 0.3697, 0.8238], ["O", 0.6963, 0.217, 0.5337], ["O", 0.4851, 0.0734, 0.1236], ["Zr", 0.3234, 0.2049, 0.5144], ["O", 0.0122, 0.233, 0.7472], ["O", 0.5982, 0.9677, 0.5362], ["O", 0.817, 0.4133, 0.8941], ["O", 0.6589, 0.8568, 0.9304], ["Ta", 0.5355, 0.0228, 0.2766], ["O", 0.8564, 0.071, 0.6517], ["O", 0.7542, 0.5923, 0.0394], ["Ta", 0.6814, 0.0649, 0.6494], ["O", 0.2435, 0.762, 0.6893], ["O", 0.9345, 0.2241, 0.0184], ["Zr", 0.9267, 0.5561, 0.1996], ["O", 0.8028, 0.0629, 0.9254], ["O", 0.182, 0.1524, 0.3959], ["O", 0.4208, 0.101, 0.3615], ["O", 0.7857, 0.4303, 0.2307], ["O", 0.8084, 0.6456, 0.8234], ["O", 0.5488, 0.7121, 0.0641], ["Zr", 0.6084, 0.0368, 0.9791], ["O", 0.301, 0.5759, 0.4035], ["O", 0.9967, 0.9469, 0.8232], ["O", 0.5114, 0.5956, 0.2879], ["O", 0.1496, 0.9008, 0.0125], ["O", 0.7379, 0.2385, 0.7467], ["Zr", 0.7204, 0.2989, 0.3509], ["Zr", 0.9827, 0.0255, 0.9912], ["Zr", 0.5762, 0.3429, 0.6517], ["Zr", 0.446, 0.4495, 0.3878], ["O", 0.5973, 0.0556, 0.7974], ["O", 0.0723, 0.4129, 0.8652], ["Zr", 0.663, 0.5252, 0.8723], ["Zr", 0.3912, 0.7311, 0.3242], ["O", 0.2708, 0.4588, 0.0348], ["Zr", 0.1607, 0.3576, 0.7153], ["O", 0.866, 0.368, 0.4567], ["Zr", 0.5789, 0.8001, 0.6164], ["O", 0.0419, 0.4741, 0.3306], ["O", 0.0745, 0.9265, 0.5868], ["O", 0.4288, 0.7658, 0.5075], ["Zr", 0.8471, 0.0267, 0.2758], ["O", 0.5233, 0.858, 0.2932], ["O", 0.0079, 0.1778, 0.5306], ["Zr", 0.9424, 0.7892, 0.5318], ["O", 0.6773, 0.1135, 0.3181], ["O", 0.7326, 0.7146, 0.5521], ["O", 0.8871, 0.1991, 0.3055], ["O", 0.0355, 0.4868, 0.0807], ["O", 0.311, 0.7231, 0.9269], ["O", 0.6312, 0.4337, 0.4663], ["O", 0.2367, 0.189, 0.6732], ["Zr", 0.0737, 0.0714, 0.684], ["O", 0.7743, 0.6702, 0.238], ["O", 0.5615, 0.368, 0.2606], ["O", 0.4383, 0.9384, 0.9501], ["Zr", 0.4032, 0.0449, 0.7461], ["Zr", 0.8418, 0.8227, 0.8331], ["Ta", 0.4784, 0.7725, 0.9117], ["O", 0.2843, 0.7256, 0.1678], ["O", 0.887, 0.4469, 0.6648], ["O", 0.8856, 0.8385, 0.0083], ["O", 0.6585, 0.5043, 0.6789], ["O", 0.4923, 0.1664, 0.6301], ["O", 0.1111, 0.737, 0.4776], ["Zr", 0.1859, 0.6135, 0.0528]]}, "run_times": ["r²SCAN and HSE06 on the channel's crystal in our DFT code (4 atoms): 11 s on 16 vCPUs (Intel Xeon).", "melt, quench and vibrations of the glass with PET-MAD, 6 runs (107 atoms): 2,308 to 2,404 s each on 4 vCPUs (AMD EPYC).", "r²SCAN relaxation of the glass in our DFT code, 6 runs (107 atoms): 113 to 614 s each on 16 vCPUs (AMD EPYC, Intel Xeon).", "levels of the glass in our DFT code, once with HSE06 and twice with dielectric-dependent PBE0, 6 runs (107 atoms): 336 to 632 s each on 16 vCPUs (AMD EPYC, Intel Xeon).", "melt and quench of the insulator on the channel with PET-MAD, 10 runs (284 atoms): 1,248 to 1,558 s each on 16 vCPUs (AMD EPYC, Intel Xeon).", "r²SCAN relaxation of the stack in our DFT code, 10 runs (374 atoms): 373 to 942 s each on 16 vCPUs (AMD EPYC, Intel Xeon)."]}